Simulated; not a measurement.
{"material": "amorphous Ge₂₂As₁₉Se₃₁Te₂₈", "family": "infrared chalcogenide glasses", "design": {"base": "Ge", "second": "Te", "second_percent": 28, "third": "Se", "third_percent": 31, "fourth": "As", "fourth_percent": 19}, "nominal_atomic_percent": {"As": 19.0, "Ge": 22.0, "Se": 31.0, "Te": 28.0}, "method": "One cell of this glass, which learned potentials quenched from the melt and DFT then relaxed. One cell's values scatter about the glass's. The melts were cooled under a load, which was chosen to bring six trial glasses near their measured densities. So fast a quench leaves more disorder than a real glass has, and the composition may really crystallise or unmix. VASP then calculated the cells in r²SCAN+rVV10 at one k-point, without spin. A learned potential proposes how the ions follow a strain or a field, and directions in which it slides are pinned. That can leave one cell's modulus a fifth too high. The moduli are Voigt's averages, an upper bound. Neighbours are counted within 0.4 Å of the sum of their covalent radii but not across four-membered rings, and their means are over the atoms. The mean bond length averages each kind of bond's median. The formation energy is from the elements' crystals and molecules, with no correction. The electrons' responses are plain r²SCAN's. The spectrum is of independent electrons on a finer mesh, with the empty bands raised by HSE06's shift. Tauc's line is fitted where α is 100,000 to 400,000 per cm. The index is at 1550 nm, from that spectrum alone. The index leaves out the defects' absorption, below the Tauc gap or under 0.25 eV in r²SCAN. A nearly gapless cell's index can be a fifth from the others'.", "check_against_measurements": {"summary": "Against measurements on chalcogenide films and glasses, this method's mean error, and its root-mean-square error in a change, were: density 3% low and 4% (32 cases, and 1 with no value); Young's modulus 14% low and 20% (32 cases); index 7% high and 11% (18 cases); dielectric constant κ 4% high and 24% (8 cases, and 2 with no value); Tauc gap 22% low and 29% (27 cases). Over amorphous materials of all sorts, they were 1% high and 2% for 50 bond lengths, and 1% high and 13% for 53 coordination numbers. Between like materials the Tauc gap did no better than predicting no change. There were too few cases to judge dielectric constant κ. No formation energy or thermal conductivity was compared.", "properties": {"density": {"bar": "met", "least_change_taken_as_resolved": "10%"}, "Young's modulus": {"bar": "missed, with an error in a change of 20%, against a bar of 13% and 44% for predicting no change", "least_change_taken_as_resolved": "22%"}, "refractive index": {"bar": "missed, with an error in a change of 11%, against a bar of 3.5% and 22% for predicting no change", "least_change_taken_as_resolved": "13%"}, "mean bond length": {"bar": "missed, with an error in a change of 2.7% among films, against a bar of 2% and 22% for predicting no change", "least_change_taken_as_resolved": "4%"}, "mean coordination number": {"bar": "missed, with an error in a change of 13% (15% among films), against a bar of 10% and 69% for predicting no change", "least_change_taken_as_resolved": "17%"}}, "failed": {"Tauc gap, between like materials": "an error in a change of 29%, against a bar of 9% and 24% for predicting no change"}}, "atoms_in_the_cell": {"As": 18, "Ge": 21, "Se": 30, "Te": 27}, "density_g_per_cm3": 4.886, "youngs_modulus_gpa": 22.96, "mean_coordination": 2.604, "mean_bond_length_angstrom": 2.517, "formation_energy_ev_per_atom": -0.035, "bulk_modulus_gpa": 16.511, "shear_modulus_gpa": 9.052, "failures": [], "structure_from_the_learned_potential": {"cubic_cell_side_angstrom": 14.378, "positions_angstrom": {"As": [[7.914, 12.073, 6.529], [7.029, 0.32, 9.383], [6.529, 14.102, 7.002], [2.869, 8.625, 11.307], [1.738, 10.533, 12.412], [10.597, 4.102, 6.189], [6.256, 6.975, 6.749], [0.25, 5.08, 12.346], [6.636, 3.669, 13.049], [2.201, 5.583, 13.877], [9.909, 8.528, 0.773], [2.962, 1.303, 2.248], [2.681, 8.25, 5.273], [2.825, 5.954, 6.332], [7.02, 6.717, 2.187], [5.689, 8.187, 0.63], [0.237, 11.153, 3.787], [12.177, 7.93, 1.711]], "Ge": [[0.567, 11.108, 9.767], [9.179, 2.755, 11.078], [8.881, 13.049, 9.517], [9.756, 13.821, 2.285], [13.729, 7.422, 9.595], [13.248, 14.105, 2.046], [2.979, 0.904, 7.833], [5.87, 9.375, 4.29], [13.624, 8.235, 5.078], [14.315, 0.06, 9.541], [3.782, 2.555, 5.487], [12.062, 11.46, 11.443], [2.627, 13.206, 1.902], [10.417, 3.311, 2.443], [11.242, 6.203, 7.456], [7.591, 11.58, 2.056], [7.766, 2.31, 4.598], [4.314, 11.847, 0.456], [13.993, 3.155, 0.739], [12.492, 9.457, 12.937], [3.185, 3.338, 13.371]], "Se": [[0.99, 7.502, 3.686], [4.674, 3.483, 11.524], [4.461, 6.217, 8.1], [11.686, 8.875, 3.873], [8.321, 4.869, 11.797], [4.385, 1.77, 0.344], [0.651, 12.829, 7.97], [9.723, 11.623, 3.176], [0.497, 12.96, 0.787], [14.311, 10.285, 6.055], [11.517, 6.032, 9.766], [7.936, 8.414, 3.65], [13.062, 9.983, 0.795], [9.042, 6.315, 1.012], [7.564, 13.898, 1.391], [8.341, 4.54, 5.652], [11.372, 14.107, 0.566], [4.687, 2.559, 7.688], [1.971, 1.276, 9.961], [4.121, 8.062, 3.364], [5.675, 6.771, 13.159], [5.511, 9.331, 6.618], [14.219, 8.016, 12.107], [1.619, 1.689, 6.019], [13.963, 1.878, 2.725], [10.526, 8.125, 12.87], [0.988, 4.974, 1.445], [13.514, 6.471, 6.658], [5.707, 11.6, 3.541], [2.318, 12.291, 4.136]], "Te": [[9.783, 12.668, 11.93], [2.762, 9.674, 0.406], [0.768, 2.227, 12.909], [5.457, 9.145, 11.446], [11.776, 2.409, 11.323], [8.004, 7.054, 8.704], [12.299, 1.502, 8.729], [5.317, 11.85, 10.592], [1.2, 5.264, 10.009], [13.825, 13.369, 11.886], [7.174, 10.238, 14.192], [4.17, 12.999, 7.39], [11.562, 3.815, 0.09], [3.288, 12.708, 12.42], [8.398, 2.412, 8.639], [4.12, 4.822, 4.361], [7.72, 10.843, 8.853], [2.158, 9.162, 8.833], [10.408, 1.208, 4.156], [9.731, 8.262, 6.945], [7.899, 1.291, 12.754], [7.889, 3.196, 2.024], [11.726, 4.953, 3.949], [10.181, 13.233, 7.251], [12.879, 13.052, 4.374], [12.399, 10.316, 9.174], [4.977, 0.884, 3.886]]}}, "structure_relaxed_by_dft": {"cubic_cell_side_angstrom": 14.347, "positions_angstrom": {"As": [[7.912, 11.825, 6.572], [6.928, 0.229, 9.295], [6.484, 13.872, 6.941], [2.853, 8.581, 11.19], [1.703, 10.549, 12.253], [10.597, 4.146, 6.218], [6.277, 6.957, 6.822], [0.211, 5.035, 12.233], [6.604, 3.738, 13.025], [2.121, 5.612, 13.814], [9.856, 8.511, 0.776], [3.034, 1.285, 2.176], [2.715, 8.181, 5.349], [2.896, 5.873, 6.378], [6.95, 6.728, 2.261], [5.559, 8.177, 0.662], [0.239, 11.168, 3.715], [12.121, 7.906, 1.682]], "Ge": [[0.719, 11.106, 9.702], [9.099, 2.749, 10.958], [8.904, 13.078, 9.499], [9.734, 13.802, 2.284], [13.7, 7.427, 9.62], [13.248, 14.098, 2.079], [2.936, 0.854, 7.784], [5.891, 9.383, 4.354], [13.638, 8.206, 5.059], [14.269, 0.105, 9.568], [3.803, 2.525, 5.461], [12.027, 11.507, 11.405], [2.663, 13.154, 1.884], [10.321, 3.382, 2.532], [11.252, 6.231, 7.476], [7.559, 11.537, 2.064], [7.714, 2.433, 4.723], [4.205, 11.704, 0.328], [13.905, 3.141, 0.725], [12.358, 9.468, 12.83], [3.115, 3.371, 13.332]], "Se": [[1.045, 7.311, 3.771], [4.619, 3.637, 11.495], [4.506, 6.142, 8.173], [11.744, 8.945, 3.839], [8.28, 4.881, 11.711], [4.421, 1.81, 0.271], [0.539, 12.866, 7.924], [9.71, 11.582, 3.135], [0.5, 12.859, 0.843], [0.022, 10.261, 5.985], [11.473, 6.145, 9.809], [7.951, 8.402, 3.686], [12.848, 10.02, 0.735], [8.891, 6.307, 0.961], [7.56, 13.85, 1.345], [8.402, 4.716, 5.556], [11.382, 14.083, 0.577], [4.71, 2.45, 7.649], [1.981, 1.306, 9.927], [4.107, 8.152, 3.376], [5.435, 6.628, 13.299], [5.491, 9.325, 6.675], [14.122, 7.997, 12.124], [1.614, 1.699, 5.958], [13.965, 1.906, 2.74], [10.428, 8.067, 12.812], [0.839, 5.035, 1.389], [13.517, 6.486, 6.685], [5.774, 11.634, 3.657], [2.347, 12.281, 4.11]], "Te": [[9.766, 12.789, 11.926], [2.678, 9.588, 0.335], [0.747, 2.158, 12.905], [5.481, 9.004, 11.486], [11.692, 2.478, 11.236], [8.069, 7.021, 8.732], [12.349, 1.621, 8.673], [5.633, 11.616, 10.483], [1.178, 5.195, 9.925], [13.866, 13.348, 11.91], [6.968, 10.28, 14.115], [4.05, 12.883, 7.42], [11.437, 3.746, 0.156], [3.372, 12.619, 12.274], [8.297, 2.341, 8.528], [4.259, 4.819, 4.413], [7.973, 10.699, 8.975], [2.308, 9.222, 8.704], [10.34, 1.221, 4.179], [9.739, 8.256, 6.893], [7.78, 1.32, 12.64], [7.752, 3.183, 2.109], [11.774, 4.989, 3.996], [10.149, 13.123, 7.18], [12.876, 13.066, 4.414], [12.54, 10.194, 9.216], [5.003, 0.848, 3.852]]}}, "run_times": ["melt and quench on a learned NEP in LAMMPS, and an anneal on PET-MAD-S 1.6, 6 runs (96 to 104 atoms): 767 to 1,018 s each on 4 vCPUs (AMD EPYC).", "r²SCAN+rVV10 relaxation in VASP, 6 runs (96 to 104 atoms): 471 to 1,469 s each on 16 vCPUs (AMD EPYC, Intel Xeon).", "r²SCAN response to a field in VASP, 4 runs (96 to 104 atoms): 1,263 to 3,302 s each on 16 vCPUs (AMD EPYC, Intel Xeon).", "r²SCAN+rVV10 force constants in VASP, 4 runs (96 to 104 atoms): 574 to 820 s each on 16 vCPUs (AMD EPYC, Intel Xeon).", "r²SCAN+rVV10 elastic constants in VASP, 6 runs (96 to 104 atoms): 778 to 2,311 s each on 16 vCPUs (AMD EPYC, Intel Xeon).", "HSE06 levels in VASP, 4 runs (96 to 104 atoms): 225 to 316 s each on 16 vCPUs (AMD EPYC, Intel Xeon).", "r²SCAN optical spectrum in VASP, 4 runs (96 to 104 atoms): 353 to 830 s each on 16 vCPUs (AMD EPYC)."]}